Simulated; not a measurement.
{"material": "amorphous SiO₂/largely crystalline HfO₂ with an oxide layer of 50% Cs and 50% Hg", "family": "dipole layers between amorphous silica and largely crystalline hafnia", "design": {"dopant": "Hg", "codopant": "Cs", "share": 50}, "added_cations_1e14_per_cm2": {"Cs": 3.63, "Hg": 3.63}, "method": "Learned potentials made this structure. NEP89 quenched the two films, and PET-MAD relaxed them, and then, with every mass set to 25 u, melted the middle of the stack at 5000 K, held it at 3200 K for 4.5 ps, cooled it to 1400 K in 9 ps and then to 100 K, and relaxed it. r²SCAN at 500 eV (PAW, Γ point, dipole correction) then relaxed it for up to 12 steps, towards 0.12 eV/Å. Atoms tagged 0 stayed where the potentials put them, and those tagged 2 moved as one body. The undoped stacks' and crystalline oxides' values were calculated beforehand in the DFT code, with the same PAW files. A threshold shift is the vacuum step of a blank, which is the same stack with a layer of HfO₂, less this stack's.", "check_against_measurements": "This method missed its check: for six elements, differences between mean shifts were 0.32 V off, where 0.25 was allowed and predicting no change gives 0.44. That supports a large change's direction, and not its size. The other quantities are unchecked. No measured shift was compared for Cs. No measured shift was compared for Hg.", "limits": "There is no silicon channel, gate metal or fixed charge, and the layer was put at the interface by hand. The potentials have no explicit long-range electrostatics. PET-MAD's energies favour large dipoles more than r²SCAN's do, so it probably exaggerates differences between layers. The slab's free faces can set its gap. The melt's height is fixed by an assumed volume for each oxide, which the added thickness mostly repeats.", "note": "This is one small glass. Its step scatters from glass to glass by 0.6 to 1.2 V, depending on the layer, so only the mean of many is a prediction. A state's shares are as the DFT code divides it among the atoms, and another division would give other shares.", "zero_of_the_shifts": "The blank only adds HfO₂ to HfO₂, which should shift nothing, yet its vacuum step lies 0.26 ± 0.05 V from that of the stack with no layer, for an unknown cause. So the zero of these shifts is unsure by about that much, and those from the blank were mostly more negative than the measured ones.", "threshold_shift_of_all_cells_V": {"mean": -1.656, "standard_error": 0.107, "cells": 99, "mean_from_the_stack_with_no_layer": -1.392}, "r2SCAN": {"vacuum_step_hafnia_less_silica_eV": -0.022, "slab_gap_eV": 1.523, "highest_filled_state_shares": {"Si": 0.0, "O": 0.95, "Hf": 0.05, "Hg": 0.0, "Cs": 0.0}, "lowest_empty_state_shares": {"Si": 0.0, "O": 0.46, "Hf": 0.03, "Hg": 0.48, "Cs": 0.03}, "threshold_shift_V": -1.831, "largest_force_left_eV_per_angstrom": 0.801, "dopants": {"Cs": {"effective_coordination_number": 5.47, "oxygen_bond_angstrom": 3.068, "share_of_its_oxygens_on_Si": 0.5, "share_of_its_oxygens_on_Hf": 0.5}, "Hg": {"effective_coordination_number": 2.31, "oxygen_bond_angstrom": 2.066, "share_of_its_oxygens_on_Si": 0.11, "share_of_its_oxygens_on_Hf": 0.89}}, "Si_O_Si_bridges": 47, "oxygens_on_one_Si": 2, "O_O_bonds": 0}, "structure_from_the_learned_potentials": {"cell_angstrom": [10.5, 10.5, 30.0], "elements": "Si Si Si O O O O O Si O O O O O O O O O Si O Si O O O Si O O O O O Si O Si O O Si Si O Si Si Si O O O Si O O O Si O O Si O Si Si O O O O O O O O Si O O O Si Si O Si Si Hf O O Hf Hf O Hf O O O O O O Hf O Hf O Hf Hf O O Hf Hf O O O O Hf O O Hf O O O O Hf Hf Hf O Hf O O O O O Hf O O O O O Hf O Hf Hf O Hf O O O Hf O Hf O O O O O Hf O O O Hg O Hg Hg Hg O O Cs O O Cs Cs O Cs", "tags": "10100011001001011011010010101011010110001111011001101101000110010101100012212221222112122222121212221112112111221111212111212122111122222121112111111111111111", "positions_angstrom": [[6.071, 7.646, 11.428], [5.356, 6.507, 5.965], [5.504, 1.648, 9.298], [4.18, 5.397, 5.804], [1.628, 4.806, 5.732], [1.114, 8.47, 7.899], [4.597, 2.46, 10.37], [4.786, 3.914, 12.521], [8.049, 5.33, 6.177], [6.78, 2.412, 8.63], [0.128, 1.524, 12.527], [6.089, 2.103, 6.113], [2.906, 4.525, 8.028], [2.627, 5.313, 12.486], [0.042, 10.028, 6.1], [10.464, 5.158, 11.946], [7.432, 6.955, 11.65], [6.75, 5.894, 5.372], [2.952, 5.596, 9.236], [6.017, 9.185, 12.155], [1.043, 8.726, 6.307], [5.463, 7.944, 9.916], [2.514, 9.02, 5.748], [9.442, 9.755, 8.433], [0.381, 1.806, 9.566], [4.476, 9.098, 7.651], [4.873, 6.725, 12.245], [7.927, 3.803, 6.685], [1.91, 10.069, 12.448], [8.487, 1.21, 6.882], [9.709, 4.205, 10.854], [1.664, 1.223, 10.358], [0.017, 8.71, 9.057], [8.782, 3.167, 11.724], [3.513, 2.834, 6.091], [1.652, 1.098, 11.984], [9.169, 1.563, 11.722], [0.571, 7.324, 5.646], [4.574, 1.642, 6.464], [4.758, 7.742, 8.485], [4.374, 2.42, 11.968], [9.512, 1.17, 10.202], [6.133, 0.416, 10.162], [5.369, 1.261, 12.546], [0.358, 5.767, 6.086], [0.322, 3.366, 9.988], [0.628, 9.186, 10.451], [5.62, 6.753, 7.548], [9.351, 6.058, 8.611], [1.613, 5.851, 10.119], [8.885, 4.979, 9.719], [4.083, 9.208, 6.07], [4.094, 5.135, 10.296], [1.352, 5.97, 11.719], [9.804, 0.37, 7.304], [9.686, 7.388, 9.413], [4.896, 7.964, 5.346], [0.142, 5.61, 7.706], [4.504, 1.344, 8.069], [7.874, 0.733, 12.219], [1.289, 7.464, 12.305], [0.369, 1.413, 8.009], [4.37, 0.25, 5.647], [4.157, 5.314, 11.907], [9.456, 5.36, 5.35], [9.924, 9.252, 12.93], [3.315, 7.041, 8.652], [0.704, 8.972, 12.069], [6.375, 0.205, 11.761], [8.207, 6.273, 7.497], [3.06, 4.377, 6.405], [7.349, 2.369, 7.094], [6.513, 7.729, 19.362], [9.893, 5.252, 24.598], [6.397, 8.059, 24.653], [8.029, 10.408, 20.515], [1.147, 9.21, 24.222], [9.895, 0.002, 24.599], [8.144, 3.96, 24.227], [4.551, 1.124, 19.001], [1.145, 7.74, 22.832], [1.144, 5.216, 22.64], [2.894, 5.252, 24.594], [5.22, 0.347, 15.907], [10.142, 8.269, 17.164], [2.895, 1.377, 23.124], [2.918, 6.449, 20.984], [8.147, 9.209, 24.227], [6.392, 2.81, 24.654], [6.394, 1.373, 23.129], [1.144, 3.96, 24.222], [8.143, 2.489, 22.84], [6.447, 3.891, 20.438], [2.896, 6.626, 23.124], [1.283, 5.142, 20.52], [4.653, 10.466, 22.641], [2.918, 9.162, 20.687], [2.896, 8.062, 24.649], [4.65, 5.217, 22.642], [4.645, 3.96, 24.224], [4.757, 8.825, 19.054], [0.936, 3.454, 19.522], [3.059, 7.641, 19.258], [8.146, 7.739, 22.838], [8.065, 6.36, 18.513], [7.513, 0.707, 18.675], [8.144, 5.213, 22.644], [2.743, 2.555, 19.318], [9.866, 7.284, 18.992], [6.846, 10.351, 16.931], [4.648, 7.741, 22.836], [9.893, 1.374, 23.126], [6.391, 9.21, 20.81], [2.657, 8.341, 17.389], [2.526, 3.005, 17.138], [6.2, 6.545, 20.988], [8.144, 10.464, 22.644], [6.162, 2.43, 19.194], [6.394, 5.25, 24.601], [0.75, 8.807, 19.446], [6.938, 2.991, 17.416], [4.672, 6.336, 18.913], [1.143, 10.466, 22.64], [1.156, 9.51, 17.406], [9.898, 8.062, 24.65], [4.644, 10.252, 20.498], [4.649, 9.21, 24.224], [1.143, 2.489, 22.832], [1.238, 10.404, 20.527], [8.509, 8.633, 19.699], [6.393, 1.209, 20.979], [10.121, 6.367, 20.872], [6.396, 6.624, 23.128], [4.646, 2.491, 22.834], [9.894, 6.625, 23.125], [6.396, 0.0, 24.602], [2.896, 0.003, 24.592], [9.879, 0.749, 20.91], [2.893, 2.812, 24.648], [6.767, 8.5, 17.336], [4.813, 5.017, 20.513], [2.833, 1.212, 20.975], [9.895, 2.812, 24.651], [1.323, 6.286, 18.843], [10.029, 10.425, 15.01], [4.487, 3.618, 18.878], [6.701, 5.185, 17.419], [3.738, 1.557, 16.429], [4.138, 4.673, 16.755], [1.481, 10.406, 15.622], [1.538, 0.706, 18.664], [6.994, 2.871, 14.51], [2.866, 2.065, 12.476], [8.07, 0.223, 15.457], [3.767, 8.597, 14.596], [9.96, 2.882, 17.299], [3.025, 3.944, 20.803], [8.411, 7.301, 14.328]]}, "structure_after_r2SCAN": {"cell_angstrom": [10.5, 10.5, 30.0], "elements": "Si Si Si O O O O O Si O O O O O O O O O Si O Si O O O Si O O O O O Si O Si O O Si Si O Si Si Si O O O Si O O O Si O O Si O Si Si O O O O O O O O Si O O O Si Si O Si Si Hf O O Hf Hf O Hf O O O O O O Hf O Hf O Hf Hf O O Hf Hf O O O O Hf O O Hf O O O O Hf Hf Hf O Hf O O O O O Hf O O O O O Hf O Hf Hf O Hf O O O Hf O Hf O O O O O Hf O O O Hg O Hg Hg Hg O O Cs O O Cs Cs O Cs", "tags": "10100011001001011011010010101011010110001111011001101101000110010101100012212221222112122222121212221112112111221111212111212122111122222121112111111111111111", "positions_angstrom": [[6.12, 7.648, 11.399], [5.356, 6.507, 5.965], [5.51, 1.647, 9.293], [4.18, 5.397, 5.804], [1.628, 4.806, 5.732], [1.114, 8.47, 7.899], [4.62, 2.467, 10.368], [4.825, 3.923, 12.517], [8.049, 5.33, 6.177], [6.78, 2.412, 8.63], [0.192, 1.536, 12.495], [6.089, 2.103, 6.113], [2.906, 4.525, 8.028], [2.676, 5.346, 12.489], [0.042, 10.028, 6.1], [10.517, 5.124, 11.957], [7.502, 6.99, 11.613], [6.75, 5.894, 5.372], [2.962, 5.593, 9.235], [6.074, 9.19, 12.13], [1.043, 8.726, 6.307], [5.477, 7.944, 9.909], [2.514, 9.02, 5.748], [9.442, 9.755, 8.433], [0.427, 1.806, 9.558], [4.476, 9.098, 7.651], [4.951, 6.713, 12.229], [7.927, 3.803, 6.685], [1.982, 10.066, 12.398], [8.487, 1.21, 6.882], [9.762, 4.199, 10.839], [1.721, 1.225, 10.333], [0.017, 8.71, 9.057], [8.833, 3.151, 11.697], [3.513, 2.834, 6.091], [1.712, 1.097, 11.959], [9.225, 1.549, 11.704], [0.571, 7.324, 5.646], [4.574, 1.642, 6.464], [4.758, 7.742, 8.485], [4.415, 2.426, 11.964], [9.568, 1.157, 10.192], [6.142, 0.412, 10.147], [5.415, 1.267, 12.538], [0.358, 5.767, 6.086], [0.37, 3.368, 9.97], [0.635, 9.188, 10.446], [5.62, 6.753, 7.548], [9.351, 6.058, 8.611], [1.63, 5.847, 10.125], [8.912, 4.97, 9.722], [4.083, 9.208, 6.07], [4.116, 5.139, 10.285], [1.384, 5.975, 11.723], [9.804, 0.37, 7.304], [9.689, 7.387, 9.411], [4.896, 7.964, 5.346], [0.142, 5.61, 7.706], [4.504, 1.344, 8.069], [7.916, 0.733, 12.186], [1.288, 7.468, 12.298], [0.369, 1.413, 8.009], [4.37, 0.25, 5.647], [4.197, 5.322, 11.892], [9.456, 5.36, 5.35], [10.004, 9.326, 12.96], [3.315, 7.041, 8.652], [0.743, 8.99, 12.062], [6.418, 0.218, 11.738], [8.207, 6.273, 7.497], [3.06, 4.377, 6.405], [7.349, 2.369, 7.094], [7.092, 8.191, 19.29], [10.353, 5.672, 24.473], [6.857, 8.479, 24.529], [8.512, 10.88, 20.398], [1.607, 9.63, 24.098], [10.355, 0.422, 24.474], [8.604, 4.38, 24.102], [5.008, 1.355, 18.827], [1.605, 8.161, 22.707], [1.604, 5.636, 22.515], [3.354, 5.673, 24.469], [5.421, 0.651, 15.824], [10.636, 8.651, 17.075], [3.355, 1.797, 22.999], [3.39, 6.833, 20.83], [8.607, 9.63, 24.102], [6.852, 3.23, 24.53], [6.854, 1.794, 23.004], [1.605, 4.381, 24.097], [8.603, 2.909, 22.716], [6.85, 4.28, 20.218], [3.356, 7.047, 22.999], [1.727, 5.547, 20.418], [5.114, 10.886, 22.516], [3.372, 9.575, 20.628], [3.356, 8.483, 24.524], [5.11, 5.637, 22.517], [5.106, 4.38, 24.1], [5.225, 9.062, 19.076], [1.357, 3.895, 19.344], [3.425, 8.1, 19.164], [8.606, 8.16, 22.713], [8.574, 6.846, 18.5], [7.906, 1.084, 18.495], [8.604, 5.633, 22.519], [3.089, 2.909, 19.258], [10.402, 7.73, 18.906], [7.052, 10.657, 16.852], [5.108, 8.161, 22.711], [10.353, 1.794, 23.002], [6.92, 9.638, 20.727], [3.148, 8.849, 17.266], [2.807, 3.476, 16.892], [6.548, 6.919, 20.741], [8.604, 10.884, 22.52], [6.519, 2.729, 19.06], [6.854, 5.671, 24.476], [1.33, 9.178, 19.334], [7.188, 3.363, 17.203], [4.891, 6.57, 18.575], [1.604, 10.886, 22.515], [1.605, 9.954, 17.271], [10.358, 8.482, 24.525], [5.118, 10.582, 20.42], [5.109, 9.63, 24.1], [1.603, 2.909, 22.708], [1.696, 10.8, 20.443], [9.058, 9.132, 19.586], [6.842, 1.629, 20.834], [10.602, 6.791, 20.748], [6.856, 7.044, 23.003], [5.106, 2.911, 22.71], [10.354, 7.045, 23.001], [6.856, 0.42, 24.478], [3.356, 0.423, 24.468], [10.353, 1.185, 20.766], [3.353, 3.233, 24.523], [7.138, 8.813, 17.262], [5.192, 5.389, 20.386], [3.277, 1.606, 20.846], [10.356, 3.232, 24.527], [1.784, 6.665, 18.694], [10.22, 10.639, 15.001], [4.844, 3.879, 18.781], [7.745, 5.202, 17.747], [4.092, 2.032, 16.239], [3.79, 5.313, 17.228], [1.712, 10.859, 15.509], [1.945, 1.136, 18.555], [7.17, 3.103, 14.322], [2.907, 2.08, 12.465], [8.207, 0.384, 15.303], [3.886, 8.934, 14.371], [10.392, 2.917, 17.186], [3.428, 4.307, 20.725], [8.335, 7.594, 14.375]]}, "run_times": ["melt and quench of 2 cells with the learned potential PET-MAD, 64 runs (158 atoms): 2,548 to 8,130 s each on 4 vCPUs (AMD EPYC, Intel Xeon).", "r²SCAN relaxation, 119 runs (158 atoms): 164 to 1,508 s each on 16 vCPUs (AMD EPYC, Intel Xeon).", "HSE06 single point, 3 runs (158 atoms): 474 to 675 s each on 16 vCPUs (AMD EPYC)."]}